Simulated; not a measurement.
{"formula": "RhIn3", "space_group": "P4_2/mnm", "property": "electric field gradients and quadrupole couplings", "method": {"name": "r²SCAN", "program": "dft", "known_error": "In our tests on 74 crystals, 83 quadrupole couplings of various elements lay typically 10% from the measured ones, and within 25% four times in five, though small ones can be far off."}, "notes": ["The gradients are for atoms at rest. Vzz is the tensor's principal value of largest size. A coupling is the size of eQVzz/h, for the isotope's tabulated quadrupole moment Q (Stone, IAEA, INDC(NDS)-0833, 2021). A site's number counts its element's sites in the structure's order.", "Spin–orbit coupling is left out, which can move the gradients at and beside In. In our tests it moved some heavy elements' by next to nothing, and Bi's in Bi₂Se₃ by over half."], "caution": "Some of these results are doubtful; see the notes after them.", "values": {"sites": {"Rh": {"Vzz_1e21_V_per_m2": 2.0, "asymmetry": 0.2}, "In1": {"Vzz_1e21_V_per_m2": -28.5, "asymmetry": 0.06, "Vzz_axis": "at right angles to c (towards a neighbouring Rh)", "isotope": "115In", "quadrupole_coupling_size_MHz": 532, "highest_NQR_line_MHz": 88.6}, "In2": {"Vzz_1e21_V_per_m2": -21.1, "asymmetry": 0.59, "Vzz_axis": "towards a neighbouring Rh", "isotope": "115In", "quadrupole_coupling_size_MHz": 394, "highest_NQR_line_MHz": 63.7}}}, "structure": {"cell": {"a": 7.027, "c": 7.19}, "sites": [["Rh", "4f", 0.1562, 0.1562, 0], ["In", "4c", 0, 0.5, 0], ["In", "8j", 0.3484, 0.3484, 0.258]], "relaxed_in": "r²SCAN", "starting_structure": "a calculated one from the Materials Project"}, "ground_state": {"method": "r²SCAN", "program": "dft", "energy_above_hull_meV_per_atom": 0, "magnetic_order": "none"}, "notes_on_the_results": {"notes": ["By Löwdin's projections, In1's p orbital along the axis of Vzz holds 0.81 electrons, and the two across it 0.53 each on average; In2's p orbital along the axis of Vzz holds 0.79 electrons, and the two across it 0.58 each on average. These counts move charge from anions to cations, so they compare only between sites with like neighbours, and to about 0.03 electron. They can explain a change of tens of percent in a gradient, but no smaller one.", "At Rh, a coarser mesh of k-points may change the gradient by up to a quarter, or by 0.04 × 10²¹ V/m² where it is small.", "The remaining notes are on the crystal's structure and ground state.", "Learned potentials relaxed some other structures of this formula and put them higher, and DFT didn't calculate them, so one may still be lower."]}, "run_times": {"this_property": ["r²SCAN single point with electric field gradients (16 atoms, 588 k-points): 23 s on 16 vCPUs (AMD EPYC).", "r²SCAN single point with electric field gradients (16 atoms, 250 k-points): 15 s on 4 vCPUs (AMD EPYC).", "r²SCAN single point (16 atoms, 250 k-points): 69 s on 4 vCPUs (Intel Xeon).", "Together these used 12 vCPU-minutes."]}}